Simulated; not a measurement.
{"formula": "NiNb2O6", "space_group": "Pbcn", "property": "magnetic ground state among collinear orders", "method": {"name": "r²SCAN+U (U = 2.4 eV on Ni)", "program": "dft", "known_error": "On oxides and halides with a U in our tests, it told rightly whether a magnet has a net moment or is an antiferromagnet in 158 of 184, missed measured ordered moments by 0.3 μB on average, and gave an order to 10 of 11 that really have none."}, "notes": ["The moments are spins alone, and a site's is that within a sphere whose radius is about 0.4 of its atom's shortest bond.", "A label such as O1 counts that element's sites, in the structure's order.", "In our tests on oxides of divalent Mn or Ni, the gap in r²SCAN with a U was mostly too narrow, by up to 1.8 eV."], "caution": "Some of these results are doubtful; see the notes after them.", "structure": {"cell": {"a": 14.083, "b": 5.701, "c": 5.021}, "sites": [["Ni", "4c", 0, 0.1545, 0.25], ["Nb", "8d", 0.1588, 0.3174, 0.7456], ["O", "8d", 0.0787, 0.1156, 0.9108], ["O", "8d", 0.0945, 0.3929, 0.4213], ["O", "8d", 0.2442, 0.3763, 0.0751]], "relaxed_in": "r²SCAN+U (U = 2.4 eV on Ni)", "starting_structure": "a measured one from the Crystallography Open Database"}, "values": {"magnetic_order": "ferromagnetic", "kind_of_order_is_decided_in_this_method": false, "net_moment_μB_per_formula_unit": 2.0, "magnetisation_T": 0.23, "site_moments_μB": {"Ni": 1.7, "O1": 0.05}, "list_of_orders": [{"order": "spins opposed in none of the Ni–Ni pairs at 3.07 Å, all at 4.67 Å, none at 5.02 Å and half at 7.55 Å", "energy_meV_per_magnetic_atom": -0.1}, {"order": "spins opposed in none of the Ni–Ni pairs at 3.07 Å, none at 4.67 Å, none at 5.02 Å and all at 7.55 Å", "energy_meV_per_magnetic_atom": -0.1}, {"order": "spins opposed in none of the Ni–Ni pairs at 3.07 Å, none at 4.67 Å, none at 5.02 Å and half at 7.55 Å", "energy_meV_per_magnetic_atom": 0.0}, {"order": "parallel spins", "energy_meV_per_magnetic_atom": 0}, {"order": "spins opposed in all of the Ni–Ni pairs at 3.07 Å, all at 4.67 Å, none at 5.02 Å and none at 7.55 Å", "energy_meV_per_magnetic_atom": 2.5}]}, "ground_state": {"method": "r²SCAN+U", "program": "dft", "energy_above_hull_meV_per_atom": 0}, "notes_on_the_results": {"notes": ["By their coarse meshes of k-points, the list's energies can be several meV off.", "The magnetic order is undecided, since the lowest states are too close to rank with confidence. One of them has opposed spins and no net moment, and the values are for another.", "This is the lowest state found from 12 collinear starts. The list's distances and energies, per Ni, are from rougher runs with fewer k-points, on the structure relaxed from parallel spins. The differences below zero are too small for those runs to tell, and weren't followed up. The gap depends on the order: in r²SCAN+U and on the same k-points, another state, with opposed spins and no net moment, has a gap that is 0.15 eV wider. In the rougher runs, an opposed order at +2.6 meV per Ni has a gap in r²SCAN+U that is 0.32 eV wider than parallel spins'. The list leaves out further states, from +1.2 up."]}}